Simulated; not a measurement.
{"formula": "C14H24Cl2N4O10", "space_group": "P-1", "property": "electric field gradients and quadrupole couplings", "method": {"name": "r²SCAN+rVV10", "program": "dft", "known_error": "In our tests on 74 crystals, 83 quadrupole couplings of various elements lay typically 10% from the measured ones, and within 25% four times in five, though small ones can be far off."}, "notes": ["The gradients are for atoms at rest. Vzz is the tensor's principal value of largest size. A coupling is the size of eQVzz/h, for the isotope's tabulated quadrupole moment Q (Stone, IAEA, INDC(NDS)-0833, 2021). A site's number counts its element's sites in the structure's order.", "Our tests had no ²H, and no ¹⁴N in a molecule. Where water or a CH₃, NH₃ or NH₄ group turns, a measured coupling is an average, and can be far smaller.", "The remaining notes are on the crystal's structure and ground state.", "In a crystal of molecules, the gap in r²SCAN+rVV10 was typically 35 to 45% narrower than by G₀W₀ in our tests."], "caution": "Some of these results are doubtful; see the notes after them.", "values": {"sites": {"C1": {"Vzz_1e21_V_per_m2": 3.2, "asymmetry": 0.07}, "C2": {"Vzz_1e21_V_per_m2": 3.15, "asymmetry": 0.06}, "C3": {"Vzz_1e21_V_per_m2": 2.93, "asymmetry": 0.71}, "C4": {"Vzz_1e21_V_per_m2": 3.28, "asymmetry": 0.4}, "C5": {"Vzz_1e21_V_per_m2": 3.32, "asymmetry": 0.74}, "C6": {"Vzz_1e21_V_per_m2": 3.71, "asymmetry": 0.44}, "C7": {"Vzz_1e21_V_per_m2": 3.37, "asymmetry": 0.38}, "H1": {"Vzz_1e21_V_per_m2": 2.78, "asymmetry": 0.05, "isotope": "2H", "quadrupole_coupling_size_MHz": 0.192, "highest_NQR_line_MHz": 0.147}, "H2": {"Vzz_1e21_V_per_m2": 3.81, "asymmetry": 0.12, "isotope": "2H", "quadrupole_coupling_size_MHz": 0.263, "highest_NQR_line_MHz": 0.206}, "H3": {"Vzz_1e21_V_per_m2": 2.76, "asymmetry": 0.07, "isotope": "2H", "quadrupole_coupling_size_MHz": 0.191, "highest_NQR_line_MHz": 0.147}, "H4": {"Vzz_1e21_V_per_m2": 2.79, "asymmetry": 0.06, "isotope": "2H", "quadrupole_coupling_size_MHz": 0.193, "highest_NQR_line_MHz": 0.148}, "H5": {"Vzz_1e21_V_per_m2": 4.25, "asymmetry": 0.1, "isotope": "2H", "quadrupole_coupling_size_MHz": 0.294, "highest_NQR_line_MHz": 0.228}, "H6": {"Vzz_1e21_V_per_m2": 2.8, "asymmetry": 0.07, "isotope": "2H", "quadrupole_coupling_size_MHz": 0.193, "highest_NQR_line_MHz": 0.148}, "H7": {"Vzz_1e21_V_per_m2": 2.68, "asymmetry": 0.06, "isotope": "2H", "quadrupole_coupling_size_MHz": 0.185, "highest_NQR_line_MHz": 0.141}, "H8": {"Vzz_1e21_V_per_m2": 2.68, "asymmetry": 0.07, "isotope": "2H", "quadrupole_coupling_size_MHz": 0.185, "highest_NQR_line_MHz": 0.142}, "H9": {"Vzz_1e21_V_per_m2": 2.55, "asymmetry": 0.07, "isotope": "2H", "quadrupole_coupling_size_MHz": 0.176, "highest_NQR_line_MHz": 0.135}, "H10": {"Vzz_1e21_V_per_m2": 2.61, "asymmetry": 0.06, "isotope": "2H", "quadrupole_coupling_size_MHz": 0.18, "highest_NQR_line_MHz": 0.138}, "H11": {"Vzz_1e21_V_per_m2": 1.46, "asymmetry": 0.08, "isotope": "2H", "quadrupole_coupling_size_MHz": 0.101, "highest_NQR_line_MHz": 0.078}, "H12": {"Vzz_1e21_V_per_m2": 2.6, "asymmetry": 0.08, "isotope": "2H", "quadrupole_coupling_size_MHz": 0.18, "highest_NQR_line_MHz": 0.138}, "O1": {"Vzz_1e21_V_per_m2": 19.9, "asymmetry": 0.06, "isotope": "17O", "quadrupole_coupling_size_MHz": 12.3, "highest_NQR_line_MHz": 3.69}, "O2": {"Vzz_1e21_V_per_m2": -15.1, "asymmetry": 0.77, "isotope": "17O", "quadrupole_coupling_size_MHz": 9.34, "highest_NQR_line_MHz": 2.57}, "O3": {"Vzz_1e21_V_per_m2": 19.6, "asymmetry": 0.03, "isotope": "17O", "quadrupole_coupling_size_MHz": 12.1, "highest_NQR_line_MHz": 3.63}, "O4": {"Vzz_1e21_V_per_m2": 19.5, "asymmetry": 0.02, "isotope": "17O", "quadrupole_coupling_size_MHz": 12.1, "highest_NQR_line_MHz": 3.62}, "O5": {"Vzz_1e21_V_per_m2": 19.6, "asymmetry": 0.01, "isotope": "17O", "quadrupole_coupling_size_MHz": 12.1, "highest_NQR_line_MHz": 3.64}, "N1": {"Vzz_1e21_V_per_m2": -8.21, "asymmetry": 0.25, "isotope": "14N", "quadrupole_coupling_size_MHz": 4.06, "highest_NQR_line_MHz": 3.3}, "N2": {"Vzz_1e21_V_per_m2": -3.58, "asymmetry": 0.84, "isotope": "14N", "quadrupole_coupling_size_MHz": 1.77, "highest_NQR_line_MHz": 1.7}, "Cl": {"Vzz_1e21_V_per_m2": 0.55, "asymmetry": 0.66, "Vzz_axis": "towards a neighbouring O", "isotope": "35Cl", "quadrupole_coupling_size_MHz": 1.09, "highest_NQR_line_MHz": 0.583}}}, "structure": {"cell": {"a": 7.619, "b": 8.233, "c": 8.966, "alpha": 112.52, "beta": 105.98, "gamma": 94.65}, "sites": [["C", "2i", 0.0346, 0.4457, 0.229], ["C", "2i", 0.0765, 0.7485, 0.071], ["C", "2i", 0.1062, 0.236, 0.9417], ["C", "2i", 0.1134, 0.6409, 0.9245], ["C", "2i", 0.2133, 0.4246, 0.2295], ["C", "2i", 0.3083, 0.6183, 0.9318], ["C", "2i", 0.4404, 0.9384, 0.0201], ["H", "2i", -0.0133, 0.4695, 0.6533], ["H", "2i", 0.0601, 0.8482, 0.5964], ["H", "2i", 0.1401, 0.1529, 0.8302], ["H", "2i", 0.1871, 0.8182, 0.1934], ["H", "2i", 0.2488, 0.8748, 0.5678], ["H", "2i", 0.332, 0.4906, 0.3462], ["H", "2i", 0.3076, 0.486, 0.8389], ["H", "2i", 0.3072, 0.9777, 0.0204], ["H", "2i", 0.3254, 0.7452, 0.7714], ["H", "2i", 0.3927, 0.6391, 0.0599], ["H", "2i", 0.4633, 0.2827, 0.1153], ["H", "2i", 0.5106, 0.9407, 0.1447], ["O", "2i", 0.1669, 0.0728, 0.438], ["O", "2i", 0.1834, 0.82, 0.6206], ["O", "2i", 0.2924, 0.386, 0.5651], ["O", "2i", 0.4297, 0.1849, 0.3851], ["O", "2i", 0.4603, 0.1927, 0.658], ["N", "2i", 0.2488, 0.322, 0.0887], ["N", "2i", 0.404, 0.7514, 0.8887], ["Cl", "2i", 0.3387, 0.21, 0.5114]], "relaxed_in": "r²SCAN+rVV10", "starting_structure": "a measured one from the Crystallography Open Database"}, "ground_state": {"method": "r²SCAN+rVV10", "program": "dft", "energy_above_hull_meV_per_atom": 491, "magnetic_order": "none"}, "notes_on_the_results": {"notes": ["By Löwdin's projections, Cl's p orbital along the axis of Vzz holds 1.01 electrons, and the two across it 1.00 each on average. These counts move charge from anions to cations, so they compare only between sites with like neighbours, and to about 0.03 electron. In our tests an imbalance of under 0.2 electron followed the gradient poorly.", "Where the asymmetry is near 1, Vzz's sign and axis say little.", "The remaining notes are on the crystal's structure and ground state.", "Its volume ends 6% smaller than in the measured structure from which it began. The calculation leaves out thermal and zero-point expansion."]}, "run_times": {"this_property": ["r²SCAN+rVV10 single point with electric field gradients (54 atoms, 96 k-points): 25 s on 16 vCPUs (AMD EPYC).", "r²SCAN+rVV10 single point (54 atoms, 96 k-points): 33 s on 16 vCPUs (AMD EPYC).", "Together these used 15 vCPU-minutes."]}}